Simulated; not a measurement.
{"title": "A matched pair for the selective deposition of Ru: RuCp₂, with no inhibitor, on NiAl(110) and on SiO₂", "precursor": "RuCp₂ [bis(cyclopentadienyl)ruthenium]", "co-reactant": "H₂ [hydrogen]", "series": ["Selective deposition: RuCp₂ [bis(cyclopentadienyl)ruthenium], with no inhibitor, on two surfaces. The first is each member in turn, and the second is amorphous SiO₂ with 4.1 OH per nm²", "Selective deposition: each precursor, with no inhibitor, on two surfaces. The first is bare NiAl(110), and the second is amorphous SiO₂ with 4.1 OH per nm²"], "method": "Plane-wave PAW DFT, on periodic slabs. Learned potentials quenched any glass and proposed the poses and paths, and r²SCAN+rVV10 refined the lowest, so it gives the structures, bond lengths and charges. The other functionals' energies are single points on those structures, with hybrids only where the slab has a gap. A lower pose or path may exist, and only a few sorts of first reaction were searched.", "known_errors": "Such calculations failed our test of whether they predict a measured selectivity. A kinetic rule, which we fixed beforehand, turned their energies into a call of growth on one surface, on the other, or with no selectivity. It was right for 22 of 50 published cases (44%), where always saying “no selectivity” is right for 25. Of the 25 selective cases it got 6 and had 3 backwards, and it called 9 of the other 25 selective. Where all the functionals agreed it was right for 19 of 38. On 24 further cases it got 11, as does that same guess. This tests the slabs, the energies and that rule together, and says nothing of any one energy's accuracy. The simpler comparisons of rates that are given here weren't tested themselves, and neither they nor the methods' agreement should be read as a forecast of whether or where a film grows. Each surface is one small, ideal patch, which is taken to stay as it is. A rate is that of the most reactive site that was found, however scarce, so a face with few such sites can seem as reactive as one with many. Steps, grain boundaries, dirt, later reactions, the precursor's decomposition in the gas and the growth of nuclei are left out, so a ratio of first steps' rates isn't a film's selectivity. This method's transition states missed our check against measurements: r²SCAN+rVV10 put 18 of 19, mostly of small molecules on silicon and metals, lower against the gas than experiments do, and was off by 0.38 eV on average (76% of their mean size, or 3.7 decades in a rate at 250 °C), and rev-vdW-DF2 by 0.30 eV (59%). A second check judged r²SCAN+rVV10's mean errors by pass marks that we fixed beforehand. Its measurements are mostly of small molecules, and its desorptions mostly of weakly bound ones, near 200 K. The 55 free-energy barriers to desorption from metals were 22% off, mostly too high, which passes, but is no better than guessing one value for all (rev-vdW-DF2 was 30% off, mostly too low, and misses). Without Au and Ag r²SCAN+rVV10's error is 32%, which would miss. The 31 on bare oxides and graphite were 18% off, which passes (rev-vdW-DF2 was 29% off, and misses). The 20 prefactors of desorption were 1.5 decades off, mostly too high, which only just passes, but is no better than guessing one value for all. The 16 free-energy barriers to a first reaction on metals were 26% off, mostly too low, which misses (rev-vdW-DF2 was 26% off, mostly too low, and misses). The 14 free-energy barriers to a layer's decomposition on metals were 51% off, mostly too high, which misses, and is no better than guessing one value for all (rev-vdW-DF2 was 50% off, and misses). The worst was four times too high, in a perfect layer that left its fragments no free site, and 3 more layers gave no value. The 10 chances that a precursor reacts at a collision were 4.2 decades off, too high in 8, which misses, and is no better than guessing one value for all (rev-vdW-DF2 was 4.0 decades off, too high in 8, and misses). About half of those references are our estimates from the dose that saturates a face, whereas the calculation is for its best site. The 12 chances that H₂ or CH₄ reacts at a collision with a metal were 1.6 decades off, too high in 12, which passes (rev-vdW-DF2 was 1.0 decades off, too high in 10, and passes). The 43 full layers' densities were 27% off, which misses. On metals the outcome was right for 42 of 43 molecules that react on heating, and 18 of 27 that leave whole, which misses. Another 5 of its slowest cases hadn't ended. No rate was checked for a precursor of Mo, Ru or Hf, on a native oxide, or for any precursor on a layer. The SiO₂ slab isn't in its lowest form. The values here count from the slab as it was prepared, unless they say otherwise.", "definitions": "Energies are electronic ones, in eV, with no zero-point term. A binding energy, a top and a reaction energy count from the surface and the molecule apart, and are negative where they lie lower. A reaction's top is its highest saddle, or what stands in for one, and its products may lie higher still. Its barrier is that top above the whole molecule's bound state, as it's given. No barrier was searched between that state and the gas or a path's start, so the desorption barrier is taken as the binding's size. A reaction's values are those of the site where its path was followed, and its product may lie lower at another. A table of the fastest reaction's rates takes each method's own fastest at each temperature. A star marks what is bound to the surface, and ·H a molecule or ligand that has taken up a hydrogen.", "rates": {"about": "Rates are by transition-state theory, from each named method's energies on r²SCAN+rVV10's structures, with a value for each temperature. The spread is the range of the methods' logarithms. rev-vdW-DF2 and optB88-vdW are close kin, so their agreement shows little. Gases are ideal, with their translation, rigid rotation, symmetry number and spin. Calculated vibrations are r²SCAN+rVV10's harmonic ones, of the whole molecule and of the surface's light atoms that it engages. A small imaginary one counts as real, and any under 50 cm⁻¹ is raised to that. Estimated vibrations come from a rule of ours, which turns a gas's rigid motions into soft vibrations and is fitted to calculated ones, so their prefactors are only typical ones. On 919 calculated states, most of them outside that fit, it misses the free energy's thermal part by 12% on average (about 13-fold in a rate at 280 °C), and by far more with bulky ligands, so it's shifted to match a like calculated state where there is one. Every site is taken to cover 0.2 nm², to match the calculated one, to ignore its neighbours and to trap each molecule that strikes it while it's empty. Desorption follows from that by detailed balance. “At once” marks a constant over kT/h, about 10¹³ s⁻¹, where this theory fails and no spread is given. A reaction's rate is how fast an unreacted site is converted for good, if that were its only reaction. A product can fall back until its by-product leaves, or until a further step uses it up, which is assumed to take a second. Only the time that a site spends unreacted is counted, so a rate can exceed that step's. An H atom that splits off an arriving molecule on a metal is assumed not to return. The rate includes the wait for a molecule, so it can't exceed the collisions, and methods that all reach that limit may still differ on the barrier. Tunnelling, other conformers and a weakly bound molecule's free gliding are left out, so the spread isn't the whole error. These are single steps on an ideal face, and not rates of growth.", "celsius": [150, 250, 350], "pressures_Pa": {"precursor": 10, "co-reactant": 100}}, "surfaces": {"NiAl(110)": {"is": "bare NiAl(110)", "work_function_eV": {"r²SCAN+rVV10": 4.87}}, "SiO₂": {"is": "amorphous SiO₂ with 4.1 OH per nm²", "note": "This is one patch of 1.5 nm² of one glass, whose sites differ from each other and from other patches'. It has strained small rings, and hollows about 5 Å deep.", "slab's_band_edges_from_the_vacuum_eV": {"r²SCAN+rVV10": {"highest_filled": -8.15, "lowest_empty": -1.93}, "HSE06-D3(BJ)": {"highest_filled": -9.09, "lowest_empty": -1.75}}}}, "precursor_on_the_clean_surfaces": {"NiAl(110)": {"cell": "0.92 nm², 64 atoms before the gas, 3×3 k-points and 510 eV", "whole_molecule": {"shortest_distances_Å": {"its H to the face's Ni": 2.72}, "bader_charge_of_the_bound_molecule_e": -0.04, "binding_energy_eV": {"r²SCAN+rVV10": -0.65, "rev-vdW-DF2": -0.58, "optB88-vdW": -0.72, "spread": "0.14 eV (22%)"}, "vibrations": "calculated", "desorption": {"log10_prefactor_per_second_at_250_C": 16.0, "log10_rate_constant_per_second": {"r²SCAN+rVV10": [9.4, 10.7, 11.5], "rev-vdW-DF2": [10.2, 11.3, 12.1], "optB88-vdW": [8.6, 10.1, 11.0], "spread": [1.6, 1.2, 1.1]}}}, "fastest_reaction_by_r²SCAN+rVV10_at_250_C": {"equation": "RuCp₂ → C₁₀H₉Ru* + H*, by C–H scission", "doubts": ["Some of these results are doubtful; see the notes after them."], "sort": "scission of one of its C–H bonds", "lengths_at_its_top_Å": {"C–H, parting": 1.72}, "bader_charge_of_the_gas's_atoms_at_its_end_e": -0.86, "barrier_eV": {"r²SCAN+rVV10": 0.78, "rev-vdW-DF2": 0.89, "optB88-vdW": 1.03, "spread": "0.25 eV (32%)"}, "top_eV": {"r²SCAN+rVV10": 0.13, "rev-vdW-DF2": 0.3, "optB88-vdW": 0.31, "spread": "0.18 eV (138%)"}, "reaction_energy_eV": {"r²SCAN+rVV10": -0.63, "rev-vdW-DF2": -0.39, "optB88-vdW": -0.4, "spread": "0.24 eV (38%)"}, "vibrations": "calculated", "log10_prefactor_per_second_at_250_C": 12.6, "notes_on_the_results": {"doubts": ["By r²SCAN+rVV10 at 250 °C its H could return within a second, so its rate holds only if that H is carried off.", "Its reaction energy is that of a lower form of the product, to which no way was calculated."]}}, "log10_rate_of_the_fastest_reaction_per_site_per_second": {"r²SCAN+rVV10": [-0.1, 0.0, 0.1], "rev-vdW-DF2": [-2.2, -1.7, -1.3], "optB88-vdW": [-2.3, -1.8, -1.4], "spread": [2.2, 1.8, 1.5]}, "other_reactions": [{"equation": "RuCp₂ → Ru(C₅H₅)* + C₅H₅*", "doubts": ["Some of these results are doubtful; see the notes after them."], "r²SCAN+rVV10": {"top_eV": 0.93, "reaction_energy_eV": -0.86}, "notes_on_the_results": {"doubts": ["Another proposed path, which might be lower, came to nothing in DFT.", "A stretch of its way has no located saddle, and a higher one may lie there.", "One of its bonds parts where no saddle was located, so its saddle is that of another stage.", "Its reaction energy is that of a lower form of the product, to which no way was calculated."]}}]}}, "co_reactant_on_the_clean_surface": {"NiAl(110)": {"cell": "0.92 nm², 64 atoms before the gas, 3×3 k-points and 510 eV", "whole_molecule": {"shortest_distances_Å": {"its H to the face's Ni": 1.59}, "its_most_stretched_bond": "H–H, by 18%", "bader_charge_of_the_bound_molecule_e": -0.07, "binding_energy_eV": {"r²SCAN+rVV10": -0.08, "rev-vdW-DF2": 0.09, "optB88-vdW": 0.17, "spread": "0.25 eV"}, "vibrations": "calculated", "desorption": {"log10_rate_constant_per_second": {"r²SCAN+rVV10": ["at once", "at once", "at once"], "rev-vdW-DF2": ["at once", "at once", "at once"], "optB88-vdW": ["at once", "at once", "at once"]}}}, "fastest_reaction_by_r²SCAN+rVV10_at_250_C": {"equation": "H₂ → H* + H*", "doubts": ["Some of these results are doubtful; see the notes after them."], "sort": "scission of its H–H bond", "lengths_at_its_top_Å": {"H–H, parting": 1.21}, "bader_charge_of_the_gas's_atoms_at_its_end_e": -0.9, "barrier_eV": {"r²SCAN+rVV10": 0.07, "rev-vdW-DF2": 0.11, "optB88-vdW": 0.14, "spread": "0.07 eV"}, "top_eV": {"r²SCAN+rVV10": -0.01, "rev-vdW-DF2": 0.2, "optB88-vdW": 0.31, "spread": "0.32 eV"}, "reaction_energy_eV": {"r²SCAN+rVV10": -0.85, "rev-vdW-DF2": -0.57, "optB88-vdW": -0.46, "spread": "0.39 eV (46%)"}, "vibrations": "calculated", "log10_prefactor_per_second_at_250_C": 12.9, "notes_on_the_results": {"doubts": ["By r²SCAN+rVV10 at 250 °C its H could return within a second, so its rate holds only if that H is carried off.", "Its reaction energy is that of a lower form of the product, to which no way was calculated."]}}, "log10_rate_of_the_fastest_reaction_per_site_per_second": {"r²SCAN+rVV10": [4.6, 4.6, 4.6], "rev-vdW-DF2": [2.1, 2.5, 2.8], "optB88-vdW": [0.8, 1.5, 2.0], "spread": [3.8, 3.1, 2.6]}}}, "co_reactant_on_what_the_precursor_leaves_at_250_C": {"SiO₂": {"the_fragment": "It's the product of O–H* + RuCp₂ → O–Ru(C₅H₅)* + CpH. The fragment is taken as given. An atom that is called the face's may be the fragment's.", "cell": "1.45 nm², 111 atoms before the gas, 1×1 k-points and 540 eV", "whole_molecule": {"shortest_distances_Å": {"its H to the face's Ru": 1.76}, "its_most_stretched_bond": "H–H, by 13%", "bader_charge_of_the_bound_molecule_e": -0.02, "binding_energy_eV": {"r²SCAN+rVV10": -0.39, "rev-vdW-DF2": -0.32, "optB88-vdW": -0.32, "HSE06-D3(BJ)": -0.38, "ωB97M-V": -0.4, "spread": "0.08 eV (21%)"}, "vibrations": "calculated", "desorption": {"log10_prefactor_per_second_at_250_C": 15.2, "log10_rate_constant_per_second": {"r²SCAN+rVV10": [11.8, 12.4, 12.9], "rev-vdW-DF2": [12.6, "at once", "at once"], "optB88-vdW": [12.6, "at once", "at once"], "HSE06-D3(BJ)": [11.9, 12.5, 13.0], "ωB97M-V": [11.7, 12.3, 12.8], "spread": [0.9, null, null]}}}, "fastest_reaction_by_r²SCAN+rVV10_at_250_C": {"equation": "Ru(C₅H₅)* + H₂ → RuH* + CpH", "doubts": ["Some of these results are doubtful; see the notes after them."], "sort": "transfer of its hydrogen to the fragment's C₅H₅", "lengths_at_its_top_Å": {"H–H, parting": 3.1, "H–C, forming": 1.1, "Ru–H, forming": 1.58}, "barrier_eV": {"r²SCAN+rVV10": 1.33, "rev-vdW-DF2": 1.29, "optB88-vdW": 1.24, "HSE06-D3(BJ)": 1.42, "ωB97M-V": 1.52, "spread": "0.28 eV (21%)"}, "top_eV": {"r²SCAN+rVV10": 0.94, "rev-vdW-DF2": 0.97, "optB88-vdW": 0.92, "HSE06-D3(BJ)": 1.04, "ωB97M-V": 1.13, "spread": "0.21 eV (22%)"}, "reaction_energy_with_the_by_product_in_the_gas_eV": {"r²SCAN+rVV10": 4.0, "rev-vdW-DF2": 4.14, "optB88-vdW": 4.1, "HSE06-D3(BJ)": 3.87, "ωB97M-V": 3.74, "spread": "0.40 eV (10%)"}, "the_same_with_the_product_settled_to_a_lower_form_which_the_rates_do_not_use_eV": {"r²SCAN+rVV10": 2.6, "rev-vdW-DF2": 2.95, "optB88-vdW": 2.92, "HSE06-D3(BJ)": 2.49, "ωB97M-V": 2.49, "spread": "0.46 eV (18%)"}, "desorption_barrier_of_the_by_product_eV": {"r²SCAN+rVV10": 4.0, "rev-vdW-DF2": 4.05, "optB88-vdW": 4.04, "HSE06-D3(BJ)": 3.75, "ωB97M-V": 3.51, "spread": "0.54 eV (14%)"}, "vibrations": "calculated", "log10_prefactor_per_second_at_250_C": 12.4, "notes_on_the_results": {"doubts": ["By r²SCAN+rVV10 at 250 °C its product mostly falls back, so its rate rests on the assumed further step, and would be higher if that is quicker.", "Another proposed path, which might be lower, came to nothing in DFT."]}}, "log10_rate_of_the_fastest_reaction_per_site_per_second": {"r²SCAN+rVV10": [-12.3, -11.9, -11.7], "rev-vdW-DF2": [-13.2, -12.7, -12.3], "optB88-vdW": [-12.9, -12.4, -12.1], "HSE06-D3(BJ)": [-13.6, -12.9, -12.5], "ωB97M-V": [-15.0, -14.1, -13.5], "spread": [2.7, 2.2, 1.8]}, "other_reactions": [{"equation": "Ru(C₅H₅)* + H₂ → RuH(C₅H₅)* + H*, with that H on an atom that held the fragment", "r²SCAN+rVV10": {"top_eV": 0.51, "reaction_energy_eV": 0.4}, "notes_on_the_results": {"doubts": ["At 250 °C its product mostly falls back."]}}]}}, "comparison": {"about": "These are calculated steps on ideal slabs, and no forecast of whether or where a film grows, even where the methods agree. A rule that we built on such steps called 22 of 50 published cases of selective deposition rightly (44%), where always saying “no selectivity” gets 25. What follows comes from the same states as the rates above. The precursor's uptake is how often an empty site gains it for at least a second. Where the bound molecule stays that long, every collision is assumed to count, less any that a calculated saddle before that state turns back. Otherwise it's the collisions times the chance of its likeliest reaction that leaves its central atom there. It has a range where a product can fall back or carry that atom off, or where the whole molecule, if it ignored its neighbours, would fill most sites but leaves within a second, as the further step that uses that state up takes a second or no time. Where r²SCAN+rVV10 has a by-product leave within that second, its calculated exit is the further step, and gives no range.", "log10_of_the_precursor's_uptake_on_NiAl(110)_over_that_on_SiO₂": {"r²SCAN+rVV10": ["8.0 to 12.9", 10.4, 8.2], "rev-vdW-DF2": ["6.6 to 10.9", 8.7, 6.7], "optB88-vdW": ["1.9 to 6.6", 5.6, 4.1], "spread": [6.3, 4.8, 4.1]}, "at_250_C": "By r²SCAN+rVV10, on NiAl(110) the precursor is taken up by reacting (RuCp₂ → C₁₀H₉Ru* + H*, by C–H scission), at about 10^0 s⁻¹. On NiAl(110) that holds only if the H that it loses doesn't return, which is unlikely unless it reacts further, as the step is uphill in free energy even with that H gone as H₂. On SiO₂ the precursor is taken up by reacting (O–H* + RuCp₂ → O–Ru(C₅H₅)* + CpH), at under 10^-10 s⁻¹. Its calculated uptake is at least tenfold faster on NiAl(110) by all 3 methods."}, "run_times": {"about": "Measured hours of all the calculations that this pair draws on, most of which other records share. A card is a GPU.", "programs": ["dft", "dft", "PET-MAD-S 1.6.0", "simple-dftd3 1.7"], "r²SCAN+rVV10": {"core_hours": 465.66}, "rev-vdW-DF2": {"core_hours": 40.55}, "optB88-vdW": {"core_hours": 35.74}, "HSE06-D3(BJ)": {"core_hours": 29.04, "card_hours": 0.06}, "ωB97M-V": {"core_hours": 95.82, "card_hours": 0.15}, "searches, and other runs": {"core_hours": 175.4, "card_hours": 0.12}}}